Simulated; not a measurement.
{"formula": "Sr2VMoO6", "space_group": "Cmme", "property": "band gap and magnetic moments under pressure", "method": {"name": "r²SCAN+U (U = 1 eV on V and 2.7 eV on Mo), from cells of slightly less and more volume with the shape and atoms relaxed, at 0 K", "program": "our DFT code", "known_error": "In our tests of r²SCAN on nine mostly stiff crystals without moments, the gap's dE/d ln V was on average 1.0 eV from the measured one and its dE/dP 7 meV per GPa, though a soft crystal's error per GPa can be many times that, and those tests say nothing of a magnet's slopes."}, "notes": ["The remaining notes are on the crystal's structure and ground state.", "In r²SCAN+U, our DFT code puts Mo₂O₃, of which our lists have no measured sample, 0.2 eV per Mo below a mixture of Mo and MoO₂, with the metal at its fitted energy. VASP, whose U acts on other orbitals, puts it 0.1 eV above. So the energy of a reaction in which trivalent Mo changes its valence is unsure by a few tenths of an eV per Mo, which can bear on the energy above the hull.", "The gap in r²SCAN+U may be too narrow, but a U on Mo or W can also open a gap in a crystal that is really a metal.", "r²SCAN+U can choose the wrong magnetic order, or give one to a crystal that really has none.", "A U can give moments to a compound with one d electron that really has none, as it does the metal SrVO₃, and VO₂, whose ions really pair.", "With a U, an order of the d orbitals can distort a crystal far more than it really does."], "caution": "Some of these results are doubtful; see the notes after them.", "structure": {"cell": {"a": 7.884, "b": 7.928, "c": 7.79}, "sites": [["Sr", "8n", 0.2499, 0.25, 0.2309], ["V", "4c", 0, 0, 0], ["Mo", "4d", 0, 0, 0.5], ["O", "4a", 0.25, 0, 0], ["O", "4b", 0.25, 0, 0.5], ["O", "4g", 0, 0.25, 0.5328], ["O", "4g", 0, 0.25, 0.9793], ["O", "8m", 0, 0.0237, 0.2395]], "relaxed_in": "r²SCAN+U (U = 1 eV on V and 2.7 eV on Mo)", "starting_structure": "a calculated one from the Materials Project"}, "values": {"gap_slope_with_pressure_meV_per_GPa": -10.1, "gap_slope_with_log_volume_eV": 1.83, "least_direct_gap_slope_with_log_volume_eV": null, "log_moment_slope_with_log_volume": 0.57, "hydrostatic_bulk_modulus_GPa": 180}, "ground_state": {"method": "r²SCAN+U", "program": "our DFT code", "energy_above_hull_meV_per_atom": 19, "band_gap_eV": 0.35, "magnetic_order": "antiferromagnetic"}, "notes_on_the_results": {"notes": ["With 1% less and more volume (steps of 0.01 in ln V), and the shape and atoms relaxed, in the same magnetic order, the pressure changes by +1.85 and −1.76 GPa, which is a bulk modulus of 180 GPa. Each 1% of volume changes a by 0.29%, b by 0.40% and c by 0.31%.", "The r²SCAN+U gap changes by −19 meV when squeezed and by +18 meV when stretched, so dE/d ln V is 1.83 eV and dE/dP is −10.1 meV per GPa.", "The least direct gap changes by −26 meV when squeezed and by +16 meV when stretched. Those make no single slope. The squeezed side alone gives a dE/d ln V of 2.64 eV and the stretched side 1.60, and neither counts as a result.", "The integral of the spin density's size, which is 0.30 μB per atom, changes by −0.57% when squeezed and by +0.58% when stretched, so d ln m/d ln V is 0.57.", "Its elastic constants didn't settle whether the structure is mechanically stable, and these results are for it with its symmetry kept.", "The remaining notes are on the crystal's structure and ground state.", "The crystal's relaxation began in space group Pmna with 20 atoms in the primitive cell, and didn't keep that symmetry.", "Another structure of this formula, one built by analogy with a form of Sr₂MnMoO₆, in space group I4/m, lies 12 meV per atom below the crystal.", "The lowest calculated mixture of competing phases rests on the fitted energy of Mo, with which that metal's compounds are usually off by 0.1 eV for each of its atoms, and seldom by over 0.3. Alloys and other metal-rich compounds of Mo are left out in r²SCAN+U, and one of them might lower the mixture."]}, "run_times": {"this_property": ["Our DFT code, r²SCAN+U relaxation in a fixed cell, 9 runs (40 atoms, 90 k-points, spin-polarised): from 50 s (1 step) to 2.3 min (5 steps) on 16 vCPUs (AMD EPYC), summing to 16 min.", "Our DFT code, r²SCAN+U single point with band energies, 3 runs (40 atoms, 90 k-points, bands at 47 k-points, spin-polarised): 64 to 82 s each on 16 vCPUs (AMD EPYC), summing to 3.8 min.", "Together these used 5.2 vCPU-hours."]}}